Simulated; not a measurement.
{"formula": "Ti2V2In", "space_group": "I4/mmm", "property": "magnetic moments under pressure", "method": {"name": "r²SCAN, from cells of slightly less and more volume with the shape and atoms relaxed, at 0 K", "program": "dft", "known_error": "In our tests of r²SCAN on three strongly magnetic metals, the net moment's fall with pressure was within 12% of the measured one in two of them, but three times too small in YFe₂, and in 29 crystals whose d ln m/d ln V was 1 or more, another meta-GGA found no magnetic order in half, and typically differed by a factor of two in the rest."}, "notes": ["r²SCAN can give V, Cr or Mn moments that are too large, or that the real metal lacks, and may then make it far too soft. In one test, on ten metals in which a third or more of the atoms were of those elements and had at least 1 μB, three bulk moduli were 24 to 43% below the measured ones, and the rest within 18%.", "The remaining notes are on the crystal's structure and ground state.", "r²SCAN can give a metal moments that are too large, or that the real one lacks, and can choose the wrong order.", "r²SCAN's large moments on V made several metals' volumes over 5% too large in our tests."], "values": {"log_moment_slope_with_log_volume": 2.47, "hydrostatic_bulk_modulus_GPa": 109}, "structure": {"cell": {"a": 3.242, "c": 15.95}, "sites": [["Ti", "4e", 0, 0, 0.3841], ["V", "4e", 0, 0, 0.208], ["In", "2a", 0, 0, 0]], "relaxed_in": "r²SCAN", "starting_structure": "a guess, made by putting other elements into another crystal's structure, and relaxing or resizing it with learned potentials"}, "ground_state": {"method": "r²SCAN", "program": "dft", "energy_above_hull_meV_per_atom": 17, "magnetic_order": "antiferromagnetic"}, "notes_on_the_results": {"notes": ["With 2% less and more volume (steps of 0.02 in ln V), and the shape and atoms relaxed, in the same magnetic order, the pressure changes by +2.27 and −2.09 GPa, which is a bulk modulus of 109 GPa. Each 1% of volume changes a by 0.38% and c by 0.25%.", "The integral of the spin density's size, which is 0.89 μB per atom, changes by −5.03% when squeezed and by +4.83% when stretched, so d ln m/d ln V is 2.47."]}, "run_times": {"this_property": ["r²SCAN relaxation in a fixed cell, 5 runs (10 atoms, 512 k-points, spin-polarised): from 10 s (1 step) to 60 s (3 steps) on 16 vCPUs, summing to 2.2 min."]}}